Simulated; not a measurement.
{"formula": "Cs2Li2ZrTe4", "space_group": "C222", "property": "relaxed structure and formation energy", "method": {"name": "r²SCAN+rVV10", "program": "dft"}, "notes": ["A learned potential took the relaxation's first steps, and DFT finished it. No distortion of lower symmetry was looked for, except any that an order of spins or orbitals brings, so the crystal may be unstable against one.", "The values with spin–orbit coupling rest on a further run, with no atom moved. All the others leave it out.", "The hull is built from a list of measured and predicted phases of these elements, in the same method. Most of those were relaxed by a learned potential and then loosely by DFT, which in a few left the potential's cell as it was.", "In our tests the cohesive energies of 22 transition metals missed by 0.4 eV per atom on average, and a compound carries its elements' errors in proportion.", "A label such as Li1 counts that element's sites, in the structure's order.", "The formation energy is relative to bcc Cs, bcc Li, ω-Zr (lower in r²SCAN+rVV10 than its usual form) and trigonal Te.", "The gap in r²SCAN+rVV10 is typically 20 to 30% too narrow, by our tests."], "values": {"formation_energy_eV_per_atom": -1.242, "energy_above_hull_meV_per_atom": 0, "cohesive_energy_eV_per_atom": 3.55, "band_gap_eV": 1.98, "gap_is_direct": false, "least_direct_gap_eV": 2.04, "density_g_per_cm3": 4.36, "volume_Å3_per_atom": 37.28, "magnetic_order": "none", "formation_energy_with_spin_orbit_eV_per_atom": -1.237, "band_gap_with_spin_orbit_eV": 1.94, "least_direct_gap_with_spin_orbit_eV": 2.01, "dimensions_of_bonding": 3, "is_polar": false, "nearest_neighbours_Å": {"Zr–Te": 2.74, "Li–Te": 2.81, "Cs–Te": 3.97}, "neighbours": {"Cs": "8 Te at 3.97 to 4.07 Å [CsTe₈ cube]", "Li1": "4 Te at 2.81 Å and 2 Zr at 3.35 Å [LiTe₄ tetrahedron, angles 104 to 114°]", "Li2": "4 Te at 2.82 Å and 2 Zr at 3.35 Å [LiTe₄ tetrahedron, angles 104 to 115°]", "Zr": "4 Te at 2.74 Å and 4 Li at 3.35 Å [ZrTe₄ tetrahedron]", "Te": "1 Zr at 2.74 Å, 2 Li at 2.81 and 2.82 Å and 4 Cs at 3.97 to 4.07 Å"}, "lowest_mixture_of_other_formulas": [{"formula": "Cs2ZrTe3", "space_group": "P2_1/c", "share_of_atoms": 0.667, "formation_energy_eV_per_atom": -1.27, "structure_is_by_analogy": true}, {"formula": "Li2Te", "space_group": "Fm-3m", "share_of_atoms": 0.333, "formation_energy_eV_per_atom": -1.178, "structure_is_from": "the Materials Project"}], "energy_above_that_mixture_meV_per_atom": -3}, "structure": {"cell": {"a": 6.704, "b": 14.946, "c": 6.697}, "sites": [["Cs", "4k", 0.25, 0.25, 0.2623], ["Li", "2a", 0, 0, 0], ["Li", "2c", 0.5, 0, 0.5], ["Zr", "2b", 0, 0.5, 0], ["Te", "8l", 0.2404, 0.398, 0.761]], "relaxed_in": "r²SCAN+rVV10", "before_relaxation": {"source": "a calculated one, made by putting other elements into a structure from the Materials Project or the Crystallography Open Database and relaxing it with the learned potential PET-OMat", "space_group": "C222", "cell": {"a": 6.767, "b": 15.49, "c": 6.765}, "sites": [["Cs", "4k", 0.25, 0.25, 0.2576], ["Li", "2a", 0, 0, 0], ["Li", "2c", 0.5, 0, 0.5], ["Zr", "2b", 0, 0.5, 0], ["Te", "8l", 0.2371, 0.3993, 0.7634]]}}, "notes_on_the_results": {"notes": ["Through its 4 Te, each Li shares edges with 2 Zr, and corners with 4 Li (Li–Te–Li 114°). Through its 4 Te, Zr shares edges with 4 Li. That count leaves out Cs.", "Another structure of this formula, one from our own calculations in space group P4_2/mcm, lies 2 meV per atom above the crystal, which counts as a tie, and its volume is about 2% larger.", "No moments survive from a start with parallel spins.", "The band gap is indirect, from the zone-boundary point k = (0, 0, 0.5) to a point near k = (0, 0.5, 0). The least direct gap lies at the zone-boundary point k = (0, 0, 0.5). Here k is in the reciprocal axes of the conventional cell."], "on_the_method": {"known_error": "On compounds with a large volume per atom in our tests, it missed measured formation enthalpies by 0.06 eV per atom and volumes by 1.7% on average. Its competing phases and elements may have used any of our builds. Put on one zero, their energies agreed within 0.13 meV per atom in nine of ten, but about one magnetic run in fifty ended in another state."}}, "run_times": {"relaxation_and_ground_state": ["The learned potential PET-MAD, first guess at the structure, which DFT may not use (9 atoms): 11 s on 4 vCPUs (Intel Xeon).", "r²SCAN+rVV10 single point, 2 runs (9 atoms): 12 s (3×3×3 k-mesh) and 16 s (36 k-points, spin-polarised) on 4 vCPUs (AMD EPYC).", "r²SCAN+rVV10 relaxation (9 atoms, 36 k-points, 6 steps): 30 s on 4 vCPUs (AMD EPYC).", "r²SCAN+rVV10 relaxation (9 atoms, 120 k-points, 2 steps): 10 s on 16 vCPUs (AMD EPYC).", "r²SCAN+rVV10 single point with band energies (9 atoms, 36 k-points, bands at 52 k-points): 11 s on 16 vCPUs (AMD EPYC).", "r²SCAN+rVV10 single point with band energies, 2 runs (9 atoms, 36 k-points): 8 s (bands at 20 k-points) and 15 s (bands at 8 k-points) on 4 vCPUs (AMD EPYC).", "r²SCAN+rVV10+SOC single point with band energies (9 atoms, 3×3×3 k-mesh, bands at 10 k-points): 8 s on 16 vCPUs (AMD EPYC).", "Together these used 14 vCPU-minutes."]}}